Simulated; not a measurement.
{"fragment": "H2O", "formula": "H2O", "covered_by": "PF3*, 3 in the cell, or 3.0 a nm²", "face": "Rh(111)", "about": "Part of a network of reactions for the thermal atomic layer deposition of Rh on itself. The slab was cut from the crystal at rev-vdW-DF2's lattice (a = 3.811 Å), and is 6.6 Å thick, with its lowest 50% of atoms held. In rev-vdW-DF2's tests of this slab with Cl, CO and an adatom, a finer k-mesh than the energies' moved an energy of adsorption by up to 0.01 eV (0.6%), a wider cell (where the site was the same) by 0.04 eV (2.1%), and more held layers by 0.06 eV (3.0%), where the percentages are of those energies' mean size. The clean slab has no moment in rev-vdW-DF2, but r²SCAN+rVV10 has a magnetic state that is 3 meV an atom lower, which isn't used.", "method": "Plane-wave PAW DFT in our DFT code. rev-vdW-DF2 made the structures and vibrations, from starts that learned potentials proposed, and r²SCAN+rVV10, optB88-vdW and RPBE are single points on those structures. optB88-vdW is close kin to rev-vdW-DF2, so their agreement shows little. RPBE has no dispersion, so it binds large fragments too weakly, to the slab and to each other. A star marks what is adsorbed. Energies are electronic, with no zero-point energy unless they say so. PET-MAD ran with D3 dispersion. The slab is Rh64, with its lowest 32 atoms held, in a cell of 1.01 nm² by 22.5 Å, with a dipole correction. Its k-mesh is 2×2 shifted for structures and 3×3 shifted for energies, which are extrapolated from a Gaussian smearing of 0.2 eV. Each energy had a search for lower electronic states. rev-vdW-DF2's also tested for a magnet, and the other methods have spin only where it found one. In a bond or a structure the slab's atoms are marked (s) and the layer's (l), and z is from the slab's highest atom under the layer alone. Atoms count as bonded within 1.22 times the sum of their covalent radii plus 0.1 Å, and hollows of different stacking aren't told apart. Wavenumbers are with the slab held still, so by the reduced mass the stretch of a bond to one of its atoms is too low, by up to about half where that atom is much the lighter. The layer is held still too, so the stretch of a heavy atom's bond to one of its light atoms can be several times too low. The layer's copies are spectators, and whatever the equation names is added to them. Every structure has that same count, which stay whole on the slab but are arranged anew, and its energy is taken against the layer alone, as its own search arranged it, which needn't be the lowest way. What is added can squeeze the spectators into the rest of a small cell, which can cost more than on a wide face at this coverage. Only a metal atom that is added, bare or in a complex, may bond to spectators, and not if one of its ligands is their like. Any other bond to one counts as another species, and so as another step. Whether such a layer would form, or last at a process's temperature, isn't tested here.", "the_layer_alone_in_rev-vdW-DF2": {"copies_by_their_bonds": {"P to 1 Rh": 3}}, "known_errors": ["Against 9 binding energies of H, O and small molecules on Ru, Rh and Ir, derived from measurements, the mean absolute error was 0.33 eV (29% of the mean size) in rev-vdW-DF2, 0.49 (43%) in r²SCAN+rVV10, 0.33 (29%) in optB88-vdW and 0.29 (25%) in RPBE. In rev-vdW-DF2, all of them were too strong. RPBE's error is mostly that of NH₃ and two alkanes, which it binds too weakly or not at all. In rev-vdW-DF2, 7 differences between them of over 0.2 eV (0.61 on average) were 25% off, and 100% had the right sign. So rev-vdW-DF2 missed our pass mark (0.2 eV and 25%, with differences under 50% off and 85% right in sign). Trends between faces are barely tested. No measured case had a halogen, a precursor or a large ligand, or was on Mo or a compound.", "That check is of clean faces. Among spectators only two values were checked, water's binding among O on Ru and CO's barrier to burning among O on Rh (with 0.44 of a layer, against the measured 0.5), and the mean absolute error was 0.18 eV (20% of the mean size) in rev-vdW-DF2, 0.33 (37%) in r²SCAN+rVV10, 0.18 (21%) in optB88-vdW and 0.27 (30%) in RPBE. These are too few for a pass.", "A lower arrangement may exist. A fragment that is no step's reactant has seldom had such a start.", "Of 161 random states and tops on covered faces, a search twice as long from another seed found one lower by over 0.1 eV for 29 (18%), by 1.12 eV at most, and only a higher one for 25. It found one for 1 of the 2 that had none.", "In 14 random cases with no spin in the narrower cells, VASP's r²SCAN+rVV10 gave the saddles' heights over their two ends within 0.008 eV of this program's on average (1.0% of their mean size), and 0.04 eV at worst."], "search": "The learned potential PET-MAD relaxed 72 starts, and then 32 changes to the lowest. Another learned potential relaxed the lowest again. DFT relaxed 5 of the proposed structures.", "reaction": "H2O(g) → H2O*", "its_energy_eV": {"covered": {"rev-vdW-DF2": -0.58, "r²SCAN+rVV10": -0.73, "optB88-vdW": -0.61, "RPBE": -0.1, "range": "0.63 eV, 125% of their mean size (0.15 eV without RPBE)", "signs": "agree"}, "clean": {"rev-vdW-DF2": -0.5, "r²SCAN+rVV10": -0.64, "optB88-vdW": -0.51, "RPBE": -0.08}}, "rise_from_the_clean_face_eV": {"rev-vdW-DF2": -0.08, "r²SCAN+rVV10": -0.08, "optB88-vdW": -0.09, "RPBE": -0.02, "range": "0.07 eV, of values near zero (0.01 eV without RPBE)", "signs": "too near zero to tell"}, "in_rev-vdW-DF2": {"bonded": "O to 1 Rh", "bonded_on_the_clean_face": "O to 1 Rh", "bonds_to_the_slab_Å": {"O1–Rh(s)": [2.26]}, "own_bonds_Å": {"O1–H2": 0.98, "O1–H3": 0.98}, "bader_charge_e": 0.09, "bader_charges_e": {"O1": -1.08, "H2": 0.58, "H3": 0.59}, "work_function_eV": {"the_layer_alone": 5.61, "with_it": 5.27}, "wavenumbers_cm-1": "80 110 142 235 498 567 1556 3549 3648", "to_the_nearest_spectators_Å": ["H3–F(l) 2.21", "H2–F(l) 3.21", "O1–F(l) 3.39"], "structure_Å": "O1 0.00 0.00 2.15; H2 -0.06 0.93 2.44; H3 -0.85 -0.42 2.41; Rh(s) 0.05 0.03 -0.11; F(l) -2.63 -1.65 2.87; F(l) -2.01 3.44 2.91; F(l) 2.95 1.48 2.89"}, "run_times": ["a search for a fragment's layers with the learned potential PET-MAD (96 atoms): 1,648 s on 16 vCPUs (AMD EPYC).", "anneals by molecular dynamics, and relaxations with a learned potential, and not DFT (76 atoms): 96 s on one shared H100.", "relaxations with a learned potential, and not DFT, 2 runs (76 to 79 atoms): 1 to 5 s each on one shared H100.", "rev-vdW-DF2 relaxation of a slab in our DFT code, 9 runs (76 to 79 atoms): 60 to 187 s each on 16 vCPUs (AMD EPYC, Intel Xeon).", "rev-vdW-DF2 single point on a slab in our DFT code, with a search for lower electronic states, 3 runs (76 to 79 atoms): 48 to 289 s each on 16 vCPUs (AMD EPYC, Intel Xeon).", "a search for a fragment's poses with the learned potential PET-MAD (67 atoms): 63 s on 16 vCPUs (AMD EPYC).", "a search for a fragment's poses among spectators with the learned potential PET-MAD (79 atoms): 304 s on 16 vCPUs (Intel Xeon).", "r²SCAN+rVV10 single point on a slab in our DFT code, with a search for lower electronic states, 2 runs (76 to 79 atoms): 117 to 149 s each on 16 vCPUs (AMD EPYC).", "optB88-vdW single point on a slab in our DFT code, with a search for lower electronic states, 2 runs (76 to 79 atoms): 39 to 123 s each on 16 vCPUs (AMD EPYC, Intel Xeon).", "RPBE single point on a slab in our DFT code, with a search for lower electronic states, 2 runs (76 to 79 atoms): 44 to 48 s each on 16 vCPUs (AMD EPYC, Intel Xeon).", "rev-vdW-DF2 force constants of an adsorbate by finite differences in our DFT code (79 atoms): 652 s on 16 vCPUs (Intel Xeon)."]}